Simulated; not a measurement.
{"formula": "C11H18EuI2N4O3", "space_group": "P-1", "property": "band gap and magnetic moments under pressure", "method": {"name": "r²SCAN+rVV10, from cells of slightly less and more volume with the shape and atoms relaxed, at 0 K", "program": "dft", "known_error": "In our tests of r²SCAN on nine mostly stiff crystals without moments, the gap's dE/d ln V was on average 1.0 eV from the measured one and its dE/dP 7 meV per GPa, though a soft crystal's error per GPa can be many times that, and those tests say nothing of a magnet's slopes."}, "notes": ["Its molecules, chains or layers are only weakly bound to one another, so the modulus, and any slope per GPa, is rough.", "The slopes leave out spin–orbit coupling, which can change them.", "The remaining notes are on the crystal's structure and ground state.", "r²SCAN can make the volume of a compound of divalent Eu 5% too small.", "r²SCAN puts europium's filled 4f states too high, so the real gap may be much wider than r²SCAN's.", "r²SCAN+rVV10 can choose the wrong magnetic order, or give one to a crystal that really has none."], "caution": "Some of these results are doubtful; see the notes after them.", "structure": {"cell": {"a": 8.471, "b": 9.187, "c": 11.452, "alpha": 92.42, "beta": 94.61, "gamma": 95.23}, "sites": [["N", "2i", 0.0217, 0.058, 0.3532], ["N", "2i", 0.0674, 0.8774, 0.1086], ["N", "2i", 0.1382, 0.1583, 0.5395], ["N", "2i", 0.1572, 0.9318, 0.9216], ["H", "2i", 0.0062, 0.6278, 0.3468], ["H", "2i", 0.0521, 0.4711, 0.1926], ["H", "2i", 0.0861, 0.166, 0.2068], ["H", "2i", 0.1151, 0.6039, 0.7358], ["H", "2i", 0.1434, 0.5073, 0.8673], ["H", "2i", 0.1847, 0.7299, 0.2052], ["H", "2i", 0.2613, 0.3638, 0.3228], ["H", "2i", 0.2868, 0.3495, 0.5419], ["H", "2i", 0.318, 0.8914, 0.6257], ["H", "2i", 0.339, 0.819, 0.8655], ["H", "2i", 0.3664, 0.6772, 0.0465], ["H", "2i", 0.4164, 0.4629, 0.8304], ["H", "2i", 0.3965, 0.5425, 0.2265], ["H", "2i", 0.4374, 0.5021, 0.6802], ["H", "2i", 0.4098, 0.0046, 0.3527], ["H", "2i", 0.4413, 0.9853, 0.201], ["H", "2i", 0.4552, 0.1625, 0.2707], ["H", "2i", 0.5019, 0.2552, 0.6626], ["Eu", "2i", 0.1797, 0.1376, 0.768], ["C", "2i", 0.0433, 0.0584, 0.471], ["C", "2i", 0.0606, 0.9486, 0.0082], ["C", "2i", 0.0689, 0.5131, 0.7859], ["C", "2i", 0.1008, 0.1665, 0.3018], ["C", "2i", 0.1778, 0.7835, 0.1224], ["C", "2i", 0.1988, 0.2759, 0.3655], ["C", "2i", 0.2137, 0.2671, 0.4862], ["C", "2i", 0.2631, 0.8337, 0.9361], ["C", "2i", 0.2785, 0.755, 0.0364], ["C", "2i", 0.4754, 0.4355, 0.7526], ["C", "2i", 0.478, 0.0489, 0.2828], ["O", "2i", 0.0732, 0.377, 0.7204], ["O", "2i", 0.3553, 0.9619, 0.6913], ["O", "2i", 0.4345, 0.2824, 0.7237], ["I", "2i", 0.2726, 0.6942, 0.4748], ["I", "2i", 0.2967, 0.2975, 0.0277]], "relaxed_in": "r²SCAN+rVV10", "starting_structure": "a measured one from the Crystallography Open Database"}, "values": {"gap_slope_with_pressure_meV_per_GPa": -18.4, "gap_slope_with_log_volume_eV": 0.26, "least_direct_gap_slope_with_log_volume_eV": 0.24, "log_moment_slope_with_log_volume": 0.0, "hydrostatic_bulk_modulus_GPa": 14.1}, "ground_state": {"method": "r²SCAN+rVV10", "program": "dft", "energy_above_hull_meV_per_atom": 198, "band_gap_eV": 0.09, "band_gap_with_spin_orbit_eV": 0.08, "magnetic_order": "ferromagnetic", "kind_of_order_is_decided_in_this_method": false}, "notes_on_the_results": {"notes": ["With 1% less and more volume (steps of 0.01 in ln V), and the shape and atoms relaxed, in the same magnetic order, the pressure changes by +0.15 and −0.14 GPa, which is a bulk modulus of 14.1 GPa. Each 1% of volume changes a by 0.48%, b by 0.39% and c by 0.13%, and the angles too.", "The r²SCAN+rVV10 gap changes by −3 meV when squeezed and by +3 meV when stretched, so dE/d ln V is 0.26 eV and dE/dP is −18.4 meV per GPa.", "The gap stays direct, so the least direct gap has nearly the same slope.", "The integral of the spin density's size, which is 0.18 μB per atom, changes by 0.00% when squeezed and by 0.00% when stretched, so d ln m/d ln V is 0.00. The net moment doesn't change.", "A slope of under 1 eV in the volume is within the method's error, so even its sign is unsure.", "The remaining notes are on the crystal's structure and ground state.", "Its volume ends 5% smaller than in the measured structure from which it began. The calculation leaves out thermal and zero-point expansion.", "The magnetic order is undecided, since the lowest states are too close to rank with confidence.", "The ground state's band edges weren't searched for again with spin–orbit coupling, so its gap with that may be too wide."]}, "run_times": {"this_property": ["r²SCAN+rVV10 relaxation in a fixed cell, 9 runs (78 atoms, 120 k-points, spin-polarised): from 4.1 min (2 steps) to 13 min (4 steps) on 16 vCPUs, summing to 68 min.", "r²SCAN+rVV10 single point with band energies, 3 runs (78 atoms, 120 k-points, bands at 157 k-points, spin-polarised): 3.5 to 3.7 min each on 16 vCPUs (AMD EPYC), summing to 11 min.", "Together these used 21 vCPU-hours."]}}